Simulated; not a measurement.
{"formula": "PuCoBC", "space_group": "P4/nmm", "property": "optical response and colour of a metal", "method": {"name": "r²SCAN", "program": "dft", "known_error": "In our tests on 21 metals, its reflectance near 633 nm missed the measured one by 4 percentage points in the median, but by 19 to 28 in copper, TiN and AuAl₂, and in an earlier test by 38 in VN."}, "notes": ["The spectrum is that of independent particles, without local fields or spin–orbit coupling. The free electrons' damping isn't calculated, but taken as 0.1 eV. The transitions between bands are smeared by 0.1 eV, and their lifetimes, which would smooth peaks and dips, are left out.", "A reflectance is a flat surface's at normal incidence, and the colour is that of its mirror reflection in daylight. They and ε are means over polarisations. The film is free-standing and has that mean ε, and the sunlight is AM1.5G. The sphere is far smaller than the wavelength, and a value for a range is a mean over photon energy.", "These are the figures of the magnetic order that is given, and can change much with that order. The plasma energy and colour can be far off if the moments are false. Correlation, which makes the electrons of a narrow f band heavier, is left out, so the real plasma energies are probably lower. r²SCAN misplaces the f levels of Pu, so the transitions from or to them are unreliable.", "The lowest plasmon is taken as the first energy at which ε₁ rises through zero with an ε₂ under 2, or under 5 if that zero is sharp. The strongest peak of energy loss can lie far higher. Over 8 eV ε₁ often grazes zero, so the plasmon can be many eV wide, and another zero could have counted. Its energy hasn't been tested against measurement.", "The remaining notes are on the crystal's structure and ground state.", "r²SCAN puts the magnetic metals Cr, Fe and Co too low in energy beside many of their compounds, so one that has been made can seem unstable, most of all where that element is among its competing phases.", "A partly filled 5f shell has several states in r²SCAN, and a calculation can end in one that is up to 0.1 eV per atom above the lowest, with another gap and another ranking of the magnetic orders. In our tests, r²SCAN's volumes for metals with moments on plutonium ran from 6% too small to 10% too large.", "The ground state's moments on plutonium are the spins alone, without the orbital moments that spin–orbit coupling brings. The real moments on plutonium, and their order, may be quite different, and in many such metals they vanish.", "DFT can miss strong correlation in the 5f bands of plutonium, so the real states at the Fermi level may be quite different.", "r²SCAN can give a metal moments that are too large, or that the real one lacks, and can choose the wrong order."], "structure": {"origin_choice": 2, "cell": {"a": 3.58, "c": 7.393}, "sites": [["Pu", "2c", 0.25, 0.25, 0.3262], ["Co", "2a", 0.75, 0.25, 0], ["B", "2c", 0.25, 0.25, 0.8615], ["C", "2c", 0.25, 0.25, 0.648]], "relaxed_in": "r²SCAN", "starting_structure": "a calculated one from the Alexandria database"}, "values": {"unscreened_plasma_energy_of_free_electrons_eV": 2.37, "least_unscreened_plasma_energy_over_polarisations_eV": 1.63, "polarisation_of_plasmon_and_onset": "across c", "lowest_plasmon_eV": 16.6, "interband_onset_eV": null, "reflectance_percent": {"450 nm": 47, "550 nm": 52, "633 nm": 54, "650 nm": 54}, "permittivity_at_633_nm": {"ε1": 1.5, "ε2": 21}, "interband_ε2": {"0.5 eV": 49, "0.75 eV": 37, "1 eV": 33, "1.25 eV": 30, "1.5 eV": 27, "2 eV": 21, "3 eV": 12, "5 eV": 7.4}, "colour_CIELAB": {"L*": 77, "a*": 0, "b*": 6, "C*": 6}, "sunlight_absorbed_by_an_opaque_piece_percent": 46, "daylight_through_a_10_nm_film_percent": 24, "width_of_hyperbolic_range_eV": 0.0, "absorption_of_a_small_sphere_in_water_um2_per_um3": {"400 to 700 nm": 16, "700 to 1350 nm": 4.6}, "mean_interband_ε2_from_800_to_2500_nm": 34}, "ground_state": {"method": "r²SCAN", "program": "dft", "energy_above_hull_meV_per_atom": 16, "magnetic_order": "ferrimagnetic"}, "notes_on_the_results": {"notes": ["The free electrons' plasma energy is 2.37 eV (2.7 across c and 1.6 along c). The plasmon is given for light polarised across c, where the crystal conducts best. That polarisation's ε₁ first rises through zero at 0.63 eV, but with an ε₂ of 33 that is too damped to count as a plasmon. The lowest zero that is sharp, or has little loss, is the plasmon at 16.60 eV.", "For light polarised across c, the ε₂ of the transitions between bands is already over 1 at 0.3 eV, the lowest energy that is looked at, so no onset is given. A clear window, in which it stays under 1 just above the plasmon, is looked for only where the plasmon lies under 5 eV.", "At 633 nm, depending on the polarisation, it reflects 52% across c and 57% along c, a contrast of 5 points.", "The absorption of a small sphere of it in water has no strong, clear peak between 0.5 and 5 eV, but rises to 59 μm² per μm³ by 5 eV. The sphere's plasmon needs ε₁ near −3.5 and a small ε₂.", "From 4.69 eV to 6.40 eV, ε₁ is negative for one polarisation and positive for another, and that is the widest of several such stretches. But to count as hyperbolic it has to be larger in size than ε₂ in both, and no such range is 0.05 eV wide. Within that stretch it comes nearest at 5.84 eV, where ε is 2.1 + 5.2i across c and −1.7 + 5.2i along c."]}, "run_times": {"this_property": ["r²SCAN single point with independent-particle optics (8 atoms, 1,024 k-points, 66 empty bands, k·p interpolation between the k-points, spin-polarised): 12 min on 16 vCPUs (Intel Xeon)."]}}